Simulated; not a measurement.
{"step": "SiH2F2* → SiHF2* + H*", "face": "Mo(321)", "about": "Part of a network of reactions for the thermal atomic layer deposition of Mo on itself. The slab was cut from the crystal at rev-vdW-DF2's lattice (a = 3.149 Å), and is 8.2 Å thick, with its lowest 45% of atoms held. It has narrow (110) terraces, between close-packed steps. In rev-vdW-DF2's tests of this slab with Cl, CO and an adatom, a finer k-mesh than the energies' moved an energy of adsorption by up to 0.02 eV (0.9%), a wider cell (where the site was the same) by 0.010 eV (0.5%), and more held layers by 0.007 eV (0.4%), where the percentages are of those energies' mean size.", "method": "Plane-wave PAW DFT in our DFT code. rev-vdW-DF2 made the structures and vibrations, from starts that learned potentials proposed, and r²SCAN+rVV10, optB88-vdW and RPBE are single points on those structures. optB88-vdW is close kin to rev-vdW-DF2, so their agreement shows little, and RPBE has no dispersion, so it binds large fragments too weakly. A star marks what is adsorbed. Each fragment is alone in its cell on a clean face, where a film that grows is crowded and rough. Energies are electronic, with no zero-point energy unless they say so. The slab is Mo66, with its lowest 30 atoms held, in a cell of 1.11 nm² by 25 Å, with a dipole correction. Its k-mesh is 2×2 shifted for structures and 3×3 for energies, which are extrapolated from a Gaussian smearing of 0.2 eV. Each energy had a search for lower electronic states. rev-vdW-DF2's also tested for a magnet, and the other methods have spin only where it found one. Wavenumbers are with the slab held still, so by the reduced mass the stretch of a bond to one of its atoms is too low, by up to about half where that atom is much the lighter. Reactants and products are each at their lowest found, and apart, from runs that aren't among those timed here. For a metal complex that any cycle doses, a whole silane, H2, O2, O3 and N2O, that is only among the forms in which it lands from the gas. Free molecules and solids were relaxed in rev-vdW-DF2 too, in cells and meshes of their own, and each method has one cutoff for them and the slab. Atoms count as bonded within 1.22 times the sum of their covalent radii plus 0.1 Å, and hollows of different stacking aren't told apart.", "search": "The learned potential PET-MAD began 18 scans and 40 guesses with the bonds half made, and refined the lowest, which it also tried at 24 other places. Another learned potential climbed from 32 copies of the lowest tops. DFT tried 5 of the lowest paths, and a lower one may exist. Moves between sites and conformers are taken to be faster than the step. One calculator jumped between all these structures, which is the likely cause of any warning on its trajectory's energy.", "known_errors": ["Against 15 barriers of small molecules on Ru, Rh, Ir and NiAl, derived from measurements (three are those of functionals that match molecular beams, one of them RPBE), the mean absolute error was 0.41 eV (46% of the mean size) in rev-vdW-DF2, 0.50 (55%) in r²SCAN+rVV10, 0.35 (39%) in optB88-vdW and 0.16 (18%) in RPBE. On average rev-vdW-DF2 put the 7 from the gas 0.56 eV (77%) too low, the 5 splittings on the surface 0.29 eV (31%) too low and the 3 recombinations 0.28 eV (22%) too high. In rev-vdW-DF2, 29 differences between them of over 0.2 eV (0.87 on average) were 58% off, and 86% had the right sign. So rev-vdW-DF2 missed our pass mark (0.2 eV and 25%, with differences under 50% off and 85% right in sign). RPBE met it. Trends between faces are barely tested. No measured case had a halogen, a precursor or a large ligand, or was on Mo or a silicide.", "A random 162 steps were searched again on PET-MAD alone, about three times as hard and from another seed. In rev-vdW-DF2 its top was over 0.1 eV lower (about 14% of a typical barrier) in 24, and that much higher in 11. Only 10 of the lower ones were converged saddles that lead to the products, and those were at most 0.5 eV lower.", "As a test of the program alone, VASP made r²SCAN+rVV10 single points on the same structures for 1099 steps of smaller fragments without spin. Its barriers differed from our DFT code's by a mean 0.004 eV (0.6% of their mean size), and by at most 0.03."], "outcome": "The top is a saddle that was converged on DFT's forces, with a negative curvature along its mode. DFT relaxations from its two sides gave the structures before and after it. Those could stop at 0.05 eV/Å, so either may be a shelf and no true minimum.", "top_above_the_reactants_eV": {"rev-vdW-DF2": 0.01, "r²SCAN+rVV10": 0.01, "optB88-vdW": 0.01, "RPBE": 0.03, "range": "0.02 eV, of values near zero (0.00 eV without RPBE)"}, "top_above_the_free_molecule_eV": {"rev-vdW-DF2": -2.01, "r²SCAN+rVV10": -2.32, "optB88-vdW": -1.9, "RPBE": -1.32, "range": "1.00 eV, 53% of their mean size (0.42 eV without RPBE)", "signs": "agree"}, "reaction_energy_eV": {"rev-vdW-DF2": -0.84, "r²SCAN+rVV10": -0.95, "optB88-vdW": -0.8, "RPBE": -0.78, "range": "0.17 eV, 20% of their mean size (0.15 eV without RPBE)", "signs": "agree"}, "rates": {"about": "By transition-state theory, at kT/h over the highest in free energy of the top and the two sides, with no tunnelling, diffusion or count of equivalent paths. Where two fragments meet, a constant is per site, and is to be multiplied by both coverages. The adsorbate's atoms vibrate harmonically on a rigid slab, with imaginary modes and those under 50 cm⁻¹ raised to that, which understates the entropy of what is loosely bound.", "°C": [200, 300, 400], "forward": {"rev-vdW-DF2_zero_point_change_to_the_top_eV": -0.04, "rev-vdW-DF2_prefactor_over_the_top_at_300_°C_per_s": "5.3e+12", "log10_rate_constant_per_s": {"rev-vdW-DF2": [13.0, 13.0, 13.0], "r²SCAN+rVV10": [13.0, 13.0, 13.0], "optB88-vdW": [12.9, 12.9, 12.9], "RPBE": [12.8, 12.8, 12.8], "range": [0.2, 0.2, 0.2], "range_without_RPBE": [0.1, 0.1, 0.1]}}, "backward": {"rev-vdW-DF2_zero_point_change_to_the_top_eV": -0.04, "rev-vdW-DF2_prefactor_over_the_top_at_300_°C_per_s": "1.2e+13", "log10_rate_constant_per_s": {"rev-vdW-DF2": [4.5, 6.0, 7.1], "r²SCAN+rVV10": [3.2, 4.9, 6.2], "optB88-vdW": [4.7, 6.2, 7.3], "RPBE": [4.9, 6.3, 7.4], "range": [1.7, 1.4, 1.2], "range_without_RPBE": [1.5, 1.3, 1.1]}}, "from_the_gas": {"about": "Of an ideal gas that is trapped at every collision, and then either leaves or takes this step, on 15 sites a nm².", "collisions_per_site_and_s_at_10_Pa": [9800.0, 8900.0, 8200.0], "log10_chance_per_collision": {"rev-vdW-DF2": [0.0, 0.0, 0.0], "r²SCAN+rVV10": [0.0, 0.0, 0.0], "optB88-vdW": [0.0, 0.0, 0.0], "RPBE": [0.0, 0.0, 0.0], "range": [0.0, 0.0, 0.0], "range_without_RPBE": [0.0, 0.0, 0.0]}}}, "in_rev-vdW-DF2": {"apart": {"SiH2F2*": "Si to 2 Mo; H to 1 Mo (×2)", "SiHF2*": "F to 1 Mo; Si to 5 Mo; H to 1 Mo", "H*": "H to 2 Mo"}, "along_the_path": {"before": {"eV_against_the_top_on_the_structures_mesh": 0.0, "parting_Si2–H3_Å": 1.75, "bonded": "Si to 2 Mo; H to 1 Mo (×2)"}, "top": {"eV_against_the_top_on_the_structures_mesh": 0.0, "parting_Si2–H3_Å": 1.86, "bonded": "Si to 2 Mo; H to 1 Mo (×2)"}, "after": {"eV_against_the_top_on_the_structures_mesh": -0.31, "parting_Si2–H3_Å": 3.13, "bonded": "Si to 3 Mo; H to 3 Mo; H to 1 Mo; F to 1 Mo"}}, "at_the_top": {"bonds_to_the_slab_Å": {"Si2–Mo(s)": [2.49, 2.55], "H3–Mo(s)": [1.82], "H4–Mo(s)": [1.86]}, "own_bonds_Å": {"F1–Si2": 1.65, "Si2–H3": 1.86, "Si2–H4": 1.71, "Si2–F5": 1.62}, "bader_charge_e": -0.75, "bader_charges_e": {"F1": -0.89, "Si2": 1.95, "H3": -0.41, "H4": -0.54, "F5": -0.86}, "work_function_eV": {"clean": 4.45, "with_it": 4.79}, "d_band_centre_of_the_bonded_atoms_when_clean_eV": -0.21, "largest_move_of_a_slab_atom_Å": 0.09, "wavenumbers_cm-1": "175i 47 104 146 164 207 301 370 519 592 716 809 1058 1453 1558", "structure_Å": "F1 0.00 0.00 1.87; Si2 1.09 1.09 1.28; H3 2.20 -0.30 0.74; H4 0.05 2.44 1.12; F5 1.77 1.55 2.68; Mo(s) 0.56 2.66 -0.66; Mo(s) 2.59 0.78 -0.68"}}, "doubts": ["Some of these results are doubtful; see the notes after them."], "notes_on_the_results": {"doubts": ["On PET-MAD the molecule broke as it landed in 82 of 112 tries, so it probably also has a faster way to split than this one."]}, "run_times": ["a search for a fragment's poses with the learned potential PET-MAD (71 atoms): 591 s on 16 vCPUs (AMD EPYC).", "a search for a step's saddles with the learned potential PET-MAD (71 atoms): 646 s on 16 vCPUs (AMD EPYC).", "rev-vdW-DF2 search for a saddle and its ends in our DFT code, with the learned potential PET-MAD choosing the steps, 2 runs (71 atoms): 1,047 to 1,123 s each on 16 vCPUs (AMD EPYC, Intel Xeon).", "rev-vdW-DF2 relaxation of a slab in our DFT code (66 atoms): 29 s on 16 vCPUs (AMD EPYC).", "rev-vdW-DF2 single point on a slab in our DFT code, with a search for lower electronic states, 3 runs (66 to 71 atoms): 16 to 932 s each on 16 vCPUs (AMD EPYC, Intel Xeon).", "r²SCAN+rVV10 single point on a slab in our DFT code, with a search for lower electronic states, 2 runs (66 to 71 atoms): 117 to 476 s each on 16 vCPUs (AMD EPYC, Intel Xeon).", "optB88-vdW single point on a slab in our DFT code, with a search for lower electronic states, 2 runs (66 to 71 atoms): 36 to 63 s each on 16 vCPUs (AMD EPYC).", "RPBE single point on a slab in our DFT code, with a search for lower electronic states, 2 runs (66 to 71 atoms): 34 to 63 s each on 16 vCPUs (AMD EPYC, Intel Xeon).", "searches for saddles and their ends with a learned potential, and not DFT (71 atoms): 18 s on one shared H100.", "rev-vdW-DF2 force constants of an adsorbate by finite differences in our DFT code (71 atoms): 605 s on 16 vCPUs (Intel Xeon)."]}